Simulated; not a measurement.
{"formula": "Ti8C4O3", "space_group": "C2/m", "property": "surface energy and work function", "of": {"face": "(1 1 0)", "terminations": ["half a plane of Ti, with C2O at 1.21 Å, 4 Ti at 2.46 Å and C2O2 at 3.69 Å beneath it as cut", "half a plane of Ti, with C2O2 at 1.20 Å, 4 Ti at 2.44 Å and C2O at 3.68 Å beneath it as cut"]}, "method": {"name": "r²SCAN on a slab", "program": "dft", "known_error": "In our r²SCAN tests, work functions were 0.2 eV too low on average and up to 0.7 (37 faces of 16 crystals), and five elements' mean surface energies within 21% of measurement; compounds' are untested."}, "notes": ["The surface stress is rough: in our test on one face of a metal, it went from 0.8 to 1.9 N/m with the mesh and the thickness.", "The cut leaves half of one plane on each side, and a face that ends in a whole plane can have very different values.", "The slab's two sides differ, so its energy and stress are their means, and any pair of numbers is in the order of the terminations.", "The slab is bare and stoichiometric. A learned potential (PET-OMat) chose its cut and starting positions, from which r²SCAN relaxed it, with its middle held. A reconstruction may have been missed, and no other thickness was tried."], "structure": {"cell": {"a": 8.567, "b": 8.607, "c": 6.041, "beta": 134.81}, "sites": [["Ti", "4g", 0, 0.2373, 0], ["Ti", "4h", 0, 0.2587, 0.5], ["Ti", "4i", 0.2509, 0, 0.4848], ["Ti", "4i", 0.2571, 0, 0.012], ["C", "2a", 0, 0, 0], ["C", "2d", 0, 0.5, 0.5], ["C", "4e", 0.25, 0.25, 0], ["O", "2b", 0, 0.5, 0], ["O", "4f", 0.25, 0.25, 0.5]], "relaxed_in": "r²SCAN", "starting_structure": "a calculated one from the Alexandria database", "slab": {"atoms": 45, "thickness_A": 14.9, "surface_cell": {"a": 6.04, "b": 6.07, "gamma": 119.8}}}, "values": {"mean_surface_energy_J_per_m2": 3.2, "work_function_eV": [3.31, 3.56], "mean_tensile_surface_stress_averaged_over_directions_N_per_m": 0.8, "outer_atoms_move_out_from_slab_middle_A": [{"Ti": {"least": -0.44, "greatest": -0.18}}, {"Ti": -0.24}]}, "ground_state": {"method": "r²SCAN", "program": "dft", "energy_above_hull_meV_per_atom": 39, "magnetic_order": "none"}, "notes_on_the_results": {"notes": ["The cut breaks 56.6 Ti–Ti (2.89 to 3.15 Å), 15.7 Ti–C (2.07 to 2.15 Å) and 15.7 Ti–O (2.14 to 2.26 Å) bonds per nm², for the two new faces together.", "Another cut of this face gives 2.96 J/m², as the mean of its two sides."]}, "run_times": {"this_property": ["The learned potential PET-OMat, first guess at the structure, which DFT may not use (15 atoms): 8 s on 4 vCPUs (AMD EPYC).", "The learned potential PET-OMat, screening and relaxations of candidate slabs, 4 runs (at most 112 atoms): from 27 s (1 face) to 2.0 min (12 faces) on 16 vCPUs (AMD EPYC), summing to 4.1 min.", "r²SCAN relaxation in a fixed cell, 4 runs (45 atoms, 36 k-points, cell with vacuum): from 45 s (5 steps) to 98 s (6 steps) on 16 vCPUs (AMD EPYC), summing to 4.6 min.", "r²SCAN single point, 7 runs: from 20 s (15 atoms, 1,296 k-points) to 1.9 min (45 atoms, 81 k-points, cell with vacuum) on 16 vCPUs (AMD EPYC), summing to 7.1 min.", "Together these used 4.2 vCPU-hours.", "These runs were for 4 cuts of its faces together."]}}